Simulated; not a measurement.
{"formula": "Sc2CrB6", "space_group": "Pbam", "property": "relaxed structure and formation energy", "method": {"name": "r²SCAN", "program": "dft", "known_error": "On magnetic metals in our tests, it missed measured formation enthalpies by 0.08 eV per atom and volumes by 2% on average."}, "notes": ["A learned potential took the relaxation's first steps, and DFT finished it. No distortion of lower symmetry was looked for, except any that an order of spins or orbitals brings, so the crystal may be unstable against one.", "The hull is built from a list of measured and predicted phases of these elements, in the same method. Most of those were relaxed by a learned potential and then loosely by DFT, which in a few left the potential's cell as it was.", "In our tests the cohesive energies of 22 transition metals missed by 0.4 eV per atom on average, and a compound carries its elements' errors in proportion.", "The states at the Fermi level are averaged over about 0.1 eV.", "A label such as Sc1 counts that element's sites, in the structure's order.", "Our list of phases has no other structure of this formula, so none was compared.", "r²SCAN puts the magnetic metals Cr, Fe and Co too low in energy beside many of their compounds, so one that has been made can seem unstable, most of all where that element is among its competing phases. In our tests, the formation energies of CoSb, Co₂P, Zr₂Co, HfCo₂, FeGe, FeSi and Cr₃Si lay about 0.1 to 0.2 eV per atom above measured ones, but those of Pt's alloys with Cr or Fe (CrPt₃, FePt, FePt₃ and Fe₃Pt) lay about as far below.", "r²SCAN can give a metal moments that are too large, or that the real one lacks, and can choose the wrong order."], "caution": "Some of these results are doubtful; see the notes after them.", "values": {"formation_energy_eV_per_atom": -0.791, "energy_above_hull_meV_per_atom": 1, "cohesive_energy_eV_per_atom": 6.2, "band_gap_eV": 0.0, "states_at_fermi_level_per_eV_per_atom": 0.19, "unenhanced_sommerfeld_coefficient_mJ_per_K2_per_mol_of_atoms": 0.45, "density_g_per_cm3": 4.09, "volume_Å3_per_atom": 9.32, "magnetic_order": "antiferromagnetic", "kind_of_order_is_decided_in_this_method": false, "net_moment_μB_per_formula_unit": 0.0, "dimensions_of_bonding": 3, "is_polar": false, "nearest_neighbours_Å": {"B–B": 1.71, "Cr–B": 2.24, "Sc–B": 2.45}, "neighbours": {"Sc1": "12 B (2 at 2.45, 4 at 2.46 and 6 at 2.47 Å), 2 Cr at 2.75 Å and 6 Sc at 3.08 to 3.41 Å", "Sc2": "14 B at 2.58 to 2.69 Å, 3 Cr (1 at 2.99, 1 at 3.02 and 1 at 3.07 Å) and 6 Sc at 3.36 to 3.69 Å", "Cr": "10 B (2 at 2.24, 6 at 2.26 and 2 at 2.28 Å) and 5 Sc at 2.75 to 3.07 Å", "B1, B2, B4 and B5": "3 B at 1.71 to 1.80 Å, 2 Cr at 2.24 to 2.28 Å and 4 Sc at 2.45 to 2.67 Å", "B3": "3 B (1 at 1.76, 1 at 1.79 and 1 at 1.87 Å) and 6 Sc (4 at 2.47 and 2 at 2.69 Å)", "B6": "3 B (1 at 1.77, 1 at 1.79 and 1 at 1.80 Å), 2 Cr at 2.26 Å and 4 Sc (2 at 2.46 and 2 at 2.58 Å)"}, "shortest_distances_of_other_pairs_Å": {"Cr–Cr": 3.38}, "lowest_mixture_of_other_formulas": [{"formula": "ScCrB4", "space_group": "Pbam", "share_of_atoms": 0.667, "formation_energy_eV_per_atom": -0.737, "structure_is_by_analogy": true}, {"formula": "ScB2", "space_group": "P6/mmm", "share_of_atoms": 0.333, "formation_energy_eV_per_atom": -0.903, "structure_is_from": "the Materials Project"}], "energy_above_that_mixture_meV_per_atom": 1}, "measured": ["Measured at an unlisted temperature: a = 8.791 Å, b = 11.054 Å and c = 3.300 Å (Mykhalenko et al., Journal of Solid State Chemistry, 2003; COD 1511593). The relaxed volume is 4.7% larger. In the measured cell, the relaxed fractional coordinates put every atom within 0.04 Å of its measured place.", "Measured: volume 8.91 Å³/atom (diffraction)."], "structure": {"cell": {"a": 8.892, "b": 11.168, "c": 3.38}, "sites": [["Sc", "4g", 0.0572, 0.1299, 0], ["Sc", "4g", 0.1779, 0.4146, 0], ["Cr", "4g", 0.1405, 0.6804, 0], ["B", "4h", 0.0197, 0.2884, 0.5], ["B", "4h", 0.0533, 0.5653, 0.5], ["B", "4h", 0.0991, 0.9727, 0.5], ["B", "4h", 0.1306, 0.8172, 0.5], ["B", "4h", 0.2056, 0.237, 0.5], ["B", "4h", 0.2485, 0.0796, 0.5]], "relaxed_in": "r²SCAN", "before_relaxation": {"source": "a measured one from the Crystallography Open Database", "space_group": "Pbam", "cell": {"a": 8.791, "b": 11.054, "c": 3.3}, "sites": [["Sc", "4g", 0.0554, 0.1287, 0], ["Sc", "4g", 0.1777, 0.4138, 0], ["Cr", "4g", 0.1431, 0.6825, 0], ["B", "4h", 0.0195, 0.2875, 0.5], ["B", "4h", 0.0541, 0.5651, 0.5], ["B", "4h", 0.0973, 0.9737, 0.5], ["B", "4h", 0.1295, 0.8197, 0.5], ["B", "4h", 0.2027, 0.2378, 0.5], ["B", "4h", 0.2445, 0.08, 0.5]]}}, "notes_on_the_results": {"notes": ["The formation energy is relative to hcp Sc (ferromagnetic in r²SCAN, unlike the real metal; the moments lower it by about 40 meV per atom), antiferromagnetic bcc Cr and α-rhombohedral B.", "The relaxed crystal is itself among the listed phases, one from the Materials Project, and the Materials Project or the COD lists a sample in its space group.", "The magnetic order is undecided, since the lowest states are too close to rank with confidence."]}, "run_times": {"relaxation_and_ground_state": ["The learned potential PET-OMat, first guess at the structure, which DFT may not use (36 atoms): 12 s on 4 vCPUs (AMD EPYC).", "r²SCAN single point (36 atoms, 32 k-points, spin-polarised): 89 s on 4 vCPUs (Intel Xeon).", "r²SCAN single point, 27 runs: from 11 s (36 atoms, 144 k-points, light settings) to 18 min (144 atoms, 72 k-points, spin-polarised) on 16 vCPUs (AMD EPYC), summing to 45 min.", "r²SCAN relaxation, 4 runs (spin-polarised): from 2.0 min (36 atoms, 144 k-points, 6 steps) to 33 min (144 atoms, 36 k-points, 8 steps) on 16 vCPUs (AMD EPYC), summing to 44 min.", "r²SCAN single point with band energies (72 atoms, 144 k-points, bands at 124 k-points, spin-polarised): 8.9 min on 16 vCPUs (AMD EPYC).", "Together these used 26 vCPU-hours."]}}